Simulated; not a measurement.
{"formula": "KAgCr2O7", "space_group": "Pnma", "property": "orbital make-up of the electronic states", "method": {"name": "r²SCAN, with Löwdin's projections of the states", "program": "our DFT code", "known_error": "In our tests on 61 crystals, our DFT code and VASP agreed within 0.05 eV on a centre and 1 point on a share nine times in ten, but another choice of orbitals often changes a share by 10 to 60% of itself, and typically moves a centre by 0.1 eV, or by 0.3 for an early metal's d and 0.7 for a metal's p."}, "notes": ["Our DFT code projects the states on free atoms' orbitals, made orthogonal by Löwdin's method, and our own script averages over energy, so counts and shares are approximate.", "A shell's centre is the mean energy of the middle 80% of its filled states, over all its element's atoms, and its marks are the means around their 10% and 90% points. Its count includes its share of the bonds, so a formally empty shell has one too.", "What a shell has below the lowest energy that is counted, as in the 2s bands of N, O and F, is left out, so its count can be short.", "Energies are from the valence-band top, and states are counted down to −12 eV, or −17 for K 3p. A shell may have gaps between its marks, so its centre is a mean and needn't be a level. Weight in a distant band can pull a mark far out, and the centre too.", "The shares of the highest filled and the lowest empty state are means over any states that are degenerate with them. Those within 0.3 eV can differ, since a flatter band nearby can outweigh that state.", "The rest of the states lies in shells that aren't named, such as most elements' outer s, or in no orbital, as between the atoms. Most metals' empty p shells aren't projected on, so their neighbours' counts and shares take in part of that weight.", "The remaining notes are on the crystal's structure and ground state.", "The gap in r²SCAN is typically 20 to 30% too narrow, by our tests."], "structure": {"cell": {"a": 15.179, "b": 5.82, "c": 7.446}, "sites": [["K", "4c", 0.2106, 0.25, 0.1455], ["Ag", "4c", 0.4512, 0.25, 0.3437], ["Cr", "4c", 0.1462, 0.25, 0.6766], ["Cr", "4c", 0.4425, 0.25, 0.8064], ["O", "4c", 0.0418, 0.25, 0.5725], ["O", "4c", 0.223, 0.25, 0.5305], ["O", "4c", 0.3615, 0.25, 0.9424], ["O", "8d", 0.057, 0.5208, 0.1794], ["O", "8d", 0.1513, 0.0223, 0.8033]], "relaxed_in": "r²SCAN", "starting_structure": "a measured one from the Crystallography Open Database"}, "values": {"filled_shells": {"K 3p": {"electrons_per_atom": 6.0, "centre_eV": -11.69, "lower_mark_eV": -11.7, "upper_mark_eV": -11.6}, "Ag 4d": {"electrons_per_atom": 9.7, "centre_eV": -1.88, "lower_mark_eV": -4.2, "upper_mark_eV": -0.7}, "Cr 3d": {"electrons_per_atom": 3.9, "centre_eV": -4.69, "lower_mark_eV": -5.6, "upper_mark_eV": -2.5}, "O 2p": {"electrons_per_atom": 4.7, "centre_eV": -3.33, "lower_mark_eV": -5.3, "upper_mark_eV": -1.4}}, "shares_within_0.3_eV_of_the_valence_band_top_percent": {"Ag 4d": 54, "O 2p": 29, "Cr 3d": 12, "the rest": 5}, "shares_within_0.3_eV_of_the_conduction_band_bottom_percent": {"Cr 3d": 57, "O 2p": 34, "Ag 4d": 1, "the rest": 8}, "shares_of_the_highest_filled_state_percent": {"Ag 4d": 56, "O 2p": 32, "Cr 3d": 7, "the rest": 5}, "shares_of_the_lowest_empty_state_percent": {"Cr 3d": 57, "O 2p": 28, "the rest": 15}}, "ground_state": {"method": "r²SCAN", "program": "our DFT code", "energy_above_hull_meV_per_atom": 0, "magnetic_order": "none"}, "notes_on_the_results": {"notes": ["The highest energy at which K 3p holds most of the states is −11.63 eV, and the next band begins 5.80 eV above that."]}, "run_times": {"this_property": ["Our DFT code, r²SCAN single point with density of states (44 atoms, 60 k-points, 320-point k-mesh for the density of states): 2.1 min on 16 vCPUs (AMD EPYC)."]}}